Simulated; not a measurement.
{"formula": "Sc6Zn3Ga", "space_group": "P2_1/m", "property": "Bader charges", "method": {"name": "r²SCAN, with Bader's analysis of the density", "program": "our DFT code", "known_error": "In our tests on over 100 crystals, our DFT code's and VASP's mean charges of an element differed by 0.01 e in the median, and by about 0.3 e at most, in perchlorates, where our DFT code's match a calculation with all the electrons."}, "notes": ["Sites are numbered by element in the order of the structure's list, and are given only where an element's atoms differ by 0.05 e or more.", "A Bader charge is not an oxidation state: in a salt it's usually smaller, and in an alloy it also counts how the atoms share the space.", "Our own script averages the atoms' charges, and gives any maximum of the density on a bond between two like atoms of a non-metal or metalloid to those atoms.", "Electrons between the atoms, as in an electride, count as an atom's unless the density has a maximum there."], "structure": {"cell": {"a": 8.401, "b": 4.694, "c": 10.434, "beta": 106.74}, "sites": [["Sc", "2e", 0.0294, 0.25, 0.4063], ["Sc", "2e", 0.2562, 0.25, 0.9996], ["Sc", "2e", 0.3707, 0.25, 0.3292], ["Sc", "2e", 0.3821, 0.25, 0.6151], ["Sc", "2e", 0.6623, 0.25, 0.1802], ["Sc", "2e", 0.8532, 0.25, 0.828], ["Zn", "2e", 0.1154, 0.25, 0.7192], ["Zn", "2e", 0.7274, 0.25, 0.5322], ["Zn", "2e", 0.9745, 0.25, 0.1232], ["Ga", "2e", 0.5487, 0.25, 0.8829]], "relaxed_in": "r²SCAN", "starting_structure": "a calculated one from the Alexandria database"}, "values": {"mean_charges_e": {"Sc": 1.29, "Zn": -1.82, "Ga": -2.29}, "charges_of_unlike_sites_e": {"Sc1": 1.37, "Sc2": 1.37, "Sc3": 1.1, "Sc4": 1.23, "Sc5": 1.33, "Sc6": 1.34, "Zn1": -1.55, "Zn2": -2.2, "Zn3": -1.69}, "mean_basin_volumes_Å3": {"Sc": 13.5, "Zn": 27.9, "Ga": 32.0}}, "ground_state": {"method": "r²SCAN", "program": "our DFT code", "energy_above_hull_meV_per_atom": 58, "magnetic_order": "none"}, "run_times": {"this_property": ["Our DFT code, r²SCAN single point with Bader charges (20 atoms, 240 k-points): 68 s on 16 vCPUs (Intel Xeon)."]}}